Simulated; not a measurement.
{"formula": "NbZn3", "space_group": "Pm-3m", "property": "surface energy and work function", "of": {"face": "(1 0 0)", "terminations": ["2 Zn, with NbZn at 1.95 Å beneath it as cut", "NbZn, with 2 Zn at 1.95 Å beneath it as cut"]}, "method": {"name": "r²SCAN on a slab", "program": "dft", "known_error": "In our r²SCAN tests, work functions were 0.2 eV too low on average and up to 0.7 (37 faces of 16 crystals), and five elements' mean surface energies within 21% of measurement; compounds' are untested."}, "notes": ["The surface stress is rough: in our test on one face of a metal, it went from 0.8 to 1.9 N/m with the mesh and the thickness.", "The cut breaks 26.3 Nb–Zn (2.76 Å) and 26.3 Zn–Zn (2.76 Å) bonds per nm², for the two new faces together.", "The slab's two sides differ, so its energy and stress are their means, and any pair of numbers is in the order of the terminations.", "The slab is bare and stoichiometric. A learned potential (PET-OMat) chose its cut and starting positions, from which r²SCAN relaxed it, with its middle held. A reconstruction may have been missed, and no other thickness was tried."], "values": {"mean_surface_energy_J_per_m2": 2.01, "work_function_eV": [3.26, 4.2], "mean_tensile_surface_stress_averaged_over_directions_N_per_m": 0.2, "outer_atoms_move_out_from_slab_middle_A": [{"Zn": -0.14}, {"Nb": -0.08, "Zn": -0.05}]}, "structure": {"cell": {"a": 3.901}, "sites": [["Nb", "1a", 0, 0, 0], ["Zn", "3c", 0, 0.5, 0.5]], "relaxed_in": "r²SCAN", "starting_structure": "a measured one from the Crystallography Open Database", "slab": {"atoms": 16, "thickness_A": 15.6, "surface_cell": {"a": 3.9, "b": 3.9, "gamma": 90.0}}}, "ground_state": {"method": "r²SCAN", "program": "dft", "energy_above_hull_meV_per_atom": 0, "magnetic_order": "none"}, "run_times": {"this_property": ["The learned potential PET-OMat, first guess at the structure, which DFT may not use (4 atoms): 11 s on 4 vCPUs (AMD EPYC).", "The learned potential PET-OMat, screening and relaxations of candidate slabs, 3 runs (at most 112 atoms): from 24 s (1 face) to 66 s (8 faces) on 16 vCPUs (Intel Xeon), summing to 2.0 min.", "r²SCAN relaxation in a fixed cell, 4 runs (cell with vacuum): from 16 s (16 atoms, 100 k-points, 5 steps) to 46 s (48 atoms, 35 k-points, 4 steps) on 16 vCPUs (AMD EPYC), summing to 1.9 min.", "r²SCAN single point, 3 runs (cell with vacuum): from 17 s (28 atoms, 100 k-points) to 55 s (48 atoms, 70 k-points) on 16 vCPUs (AMD EPYC), summing to 1.8 min.", "r²SCAN single point, 5 runs: from 18 s (4 atoms, 3,332 k-points) to 47 s (8 atoms, 1,680 k-points) on 4 vCPUs (AMD EPYC), summing to 3.0 min.", "Together these used 1.7 vCPU-hours.", "These runs were for 4 cuts of its faces together."]}}